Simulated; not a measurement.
{"formula": "Ba3InGa3", "space_group": "C2/m", "property": "Bader charges", "method": {"name": "r²SCAN, with Bader's analysis of the density", "program": "our DFT code", "known_error": "In our tests on over 100 crystals, our DFT code's and VASP's mean charges of an element differed by 0.01 e in the median, and by about 0.3 e at most, in perchlorates, where our DFT code's match a calculation with all the electrons."}, "notes": ["Sites are numbered by element in the order of the structure's list, and are given only where an element's atoms differ by 0.05 e or more.", "A Bader charge is not an oxidation state: in a salt it's usually smaller, and in an alloy it also counts how the atoms share the space.", "Our own script averages the atoms' charges, and gives any maximum of the density on a bond between two like atoms of a non-metal or metalloid to those atoms.", "Electrons between the atoms, as in an electride, count as an atom's unless the density has a maximum there."], "caution": "The crystal's structure or ground state is in some doubt; see the notes after the results.", "structure": {"cell": {"a": 11.68, "b": 5.193, "c": 15.912, "beta": 108.83}, "sites": [["Ba", "4i", 0.0169, 0, 0.2658], ["Ba", "4i", 0.1909, 0, 0.5738], ["Ba", "4i", 0.3459, 0, 0.8832], ["In", "4i", 0.3429, 0, 0.104], ["Ga", "4i", 0.0969, 0, 0.9698], ["Ga", "4i", 0.3229, 0, 0.2785], ["Ga", "4i", 0.4955, 0, 0.5775]], "relaxed_in": "r²SCAN", "starting_structure": "a calculated one from the Alexandria database"}, "values": {"mean_charges_e": {"Ba": 1.11, "In": -0.51, "Ga": -0.94}, "charges_of_unlike_sites_e": {"Ba1": 1.11, "Ba2": 1.08, "Ba3": 1.13, "Ga1": -0.65, "Ga2": -1.13, "Ga3": -1.03}, "mean_basin_volumes_Å3": {"Ba": 32.0, "In": 31.5, "Ga": 33.6}}, "ground_state": {"method": "r²SCAN", "program": "our DFT code", "energy_above_hull_meV_per_atom": 54, "magnetic_order": "ferromagnetic", "kind_of_order_is_decided_in_this_method": false}, "notes_on_the_results": {"notes": ["The remaining notes are on the crystal's structure and ground state.", "The magnetic order is undecided, since a rougher run with opposed spins, which are slight within the atomic spheres, ended near or below parallel spins and wasn't followed up. DFT often gives a metal weak moments that the real one lacks, so this one's may not be real."]}, "run_times": {"this_property": ["Our DFT code, r²SCAN single point with Bader charges (14 atoms, 225 k-points, spin-polarised): 85 s on 16 vCPUs (AMD EPYC)."]}}